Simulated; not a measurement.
{"formula": "Na3Li5Br8", "space_group": "R-3m", "property": "relaxed structure and formation energy", "method": {"name": "r²SCAN", "program": "dft", "known_error": "On oxides and halides in our tests, it missed measured formation enthalpies by 0.07 eV per atom and volumes by 1% on average. Its competing phases and elements may have used any of our builds. Put on one zero, their energies agreed within 0.13 meV per atom in nine of ten, but about one magnetic run in fifty ended in another state."}, "notes": ["A learned potential took the relaxation's first steps, and DFT finished it. No distortion of lower symmetry was looked for, except any that an order of spins or orbitals brings, so the crystal may be unstable against one.", "The hull is built from a list of measured and predicted phases of these elements, in the same method. Most of those were relaxed by a learned potential and then loosely by DFT, which in a few left the potential's cell as it was.", "A label such as Li1 counts that element's sites, in the structure's order.", "The formation energy is relative to bcc Na, bcc Li and solid Br₂.", "Our list of phases has no other structure of this formula, so none was compared.", "The gap of a halide in r²SCAN is typically 25 to 35% too narrow, by our tests."], "values": {"formation_energy_eV_per_atom": -1.749, "energy_above_hull_meV_per_atom": 17, "cohesive_energy_eV_per_atom": 3.11, "band_gap_eV": 5.42, "gap_is_direct": true, "least_direct_gap_eV": 5.42, "density_g_per_cm3": 3.39, "volume_Å3_per_atom": 22.74, "magnetic_order": "none", "dimensions_of_bonding": 3, "is_polar": false, "nearest_neighbours_Å": {"Li–Br": 2.76, "Na–Br": 2.9}, "neighbours": {"Na": "6 Br (4 at 2.90 and 2 at 2.91 Å) [NaBr₆ octahedron, angles 87 to 93°]", "Li1": "6 Br at 2.83 Å [LiBr₆ octahedron]", "Li2": "6 Br at 2.84 Å [LiBr₆ octahedron, angles 87 to 93°]", "Li3": "6 Br at 2.76 Å [LiBr₆ octahedron]", "Br1": "3 Li at 2.76 Å and 3 Na at 2.91 Å", "Br2": "4 Li (2 at 2.76, 1 at 2.83 and 1 at 2.84 Å) and 2 Na at 2.90 Å"}, "shortest_distances_of_other_pairs_Å": {"Na–Na": 4.0, "Na–Li": 4.0, "Li–Li": 4.0}, "lowest_mixture_of_other_formulas": [{"formula": "LiBr", "space_group": "P6_3mc", "share_of_atoms": 0.625, "formation_energy_eV_per_atom": -1.743, "structure_is_from": "the Materials Project"}, {"formula": "NaBr", "space_group": "Fm-3m", "share_of_atoms": 0.375, "formation_energy_eV_per_atom": -1.807, "structure_is_from": "the Materials Project"}], "energy_above_that_mixture_meV_per_atom": 17}, "structure": {"cell": {"a": 7.998, "c": 19.7}, "sites": [["Na", "9d", 0.5, 0, 0.5], ["Li", "3a", 0, 0, 0], ["Li", "3b", 0, 0, 0.5], ["Li", "9e", 0.5, 0, 0], ["Br", "6c", 0, 0, 0.2563], ["Br", "18h", 0.1626, 0.8374, 0.5875]], "relaxed_in": "r²SCAN", "before_relaxation": {"source": "a calculated one from the Alexandria database", "space_group": "R-3m", "cell": {"a": 8.06, "c": 19.875}, "sites": [["Na", "9d", 0.5, 0, 0.5], ["Li", "3a", 0, 0, 0], ["Li", "3b", 0, 0, 0.5], ["Li", "9e", 0.5, 0, 0], ["Br", "6c", 0, 0, 0.257], ["Br", "18h", 0.1621, 0.8379, 0.5879]]}}, "notes_on_the_results": {"notes": ["Through its 6 Br, Na shares edges with 4 Na and 8 Li, and corners with 6 Li. Through their 6 Br, Li1 and Li2 each share edges with 6 Na and 6 Li, and corners with 6 Li (Li–Br–Li 176°). Through its 6 Br, Li3 shares edges with 4 Na and 8 Li, and corners with 6 Na.", "The LiBr in the mixture lies 7 meV per atom below its usual form, which is in space group Fm-3m (COD 9008664).", "The relaxed crystal is itself among the listed phases, one from Alexandria.", "No moments survive from a start with parallel spins.", "The band gap is direct, at Γ."]}, "run_times": {"relaxation_and_ground_state": ["The learned potential PET-MAD, first guess at the structure, which DFT may not use (16 atoms): 8 s on 4 vCPUs (Intel Xeon).", "r²SCAN single point, 2 runs (16 atoms): 11 s (3×3×3 k-mesh, spin-polarised) and 12 s (5×5×5 k-mesh) on 4 vCPUs (Intel Xeon).", "r²SCAN relaxation (16 atoms, 3×3×3 k-mesh, 4 steps): 9 s on 4 vCPUs (Intel Xeon).", "r²SCAN single point with band energies (16 atoms, 3×3×3 k-mesh, bands at 39 k-points): 3 s on 16 vCPUs (AMD EPYC).", "r²SCAN single point with band energies (16 atoms, 3×3×3 k-mesh, bands at 3 k-points): 6 s on 4 vCPUs (Intel Xeon).", "Together these used 3.9 vCPU-minutes."]}}